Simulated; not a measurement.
{"formula": "CdH4", "space_group": "P1", "property": "relaxed structure and formation energy", "method": {"name": "r²SCAN+rVV10", "program": "dft", "known_error": "On layered crystals in our tests, it missed measured formation enthalpies by 0.08 eV per atom and volumes by 1.9% on average. Its competing phases and elements may have used any of our builds. Put on one zero, their energies agreed within 0.13 meV per atom in nine of ten, but about one magnetic run in fifty ended in another state."}, "notes": ["DFT took every step of the relaxation. No distortion of lower symmetry was looked for, except any that an order of spins or orbitals brings, so the crystal may be unstable against one.", "The hull is built from a list of measured and predicted phases of these elements, in the same method. Most of those were relaxed by a learned potential and then loosely by DFT, which in a few left the potential's cell as it was.", "The states at the Fermi level are averaged over about 0.1 eV.", "The formation energy leaves out zero-point energy, which matters with so much hydrogen.", "A label such as H1 counts that element's sites, in the structure's order.", "The formation energy is relative to hcp Cd and H₂ molecules.", "Our list of phases has no other structure of this formula, so none was compared."], "values": {"formation_energy_eV_per_atom": 0.074, "energy_above_hull_meV_per_atom": 77, "cohesive_energy_eV_per_atom": 2.06, "band_gap_eV": 0.0, "states_at_fermi_level_per_eV_per_atom": 0.08, "unenhanced_sommerfeld_coefficient_mJ_per_K2_per_mol_of_atoms": 0.18, "density_g_per_cm3": 2.97, "volume_Å3_per_atom": 13.03, "magnetic_order": "none", "dimensions_of_bonding": 2, "is_polar": true, "nearest_neighbours_Å": {"H–H": 0.75, "Cd–Cd": 2.87}, "neighbours": {"Cd": "6 Cd (2 at 2.87, 2 at 2.88 and 2 at 2.89 Å)", "H1": "1 H at 0.75 Å", "H2": "1 H at 0.75 Å", "H3": "1 H at 0.75 Å", "H4": "1 H at 0.75 Å"}, "lowest_mixture_of_other_formulas": [{"formula": "H2", "space_group": "I4/mmm", "share_of_atoms": 0.8, "formation_energy_eV_per_atom": -0.004, "structure_is_from": "the Materials Project"}, {"formula": "Cd", "share_of_atoms": 0.2}], "energy_above_that_mixture_meV_per_atom": 77}, "structure": {"cell": {"a": 2.868, "b": 2.894, "c": 9.191, "alpha": 99.05, "beta": 88.98, "gamma": 119.92}, "sites": [["Cd", "1a", 0, 0, 0], ["H", "1a", 0.1275, 0.3266, 0.3913], ["H", "1a", 0.1485, 0.4348, 0.3214], ["H", "1a", 0.8895, 0.8204, 0.6085], ["H", "1a", 0.9006, 0.9968, 0.6786]], "relaxed_in": "r²SCAN+rVV10", "before_relaxation": {"source": "a calculated one from the Alexandria database", "space_group": "P1", "cell": {"a": 2.902, "b": 5.003, "c": 9.5, "alpha": 99.45, "beta": 96.97, "gamma": 90.01}, "sites": [["Cd", "1a", 0, 0, 0], ["Cd", "1a", 0.4993, 0.4998, 0.9993], ["H", "1a", 0.1677, 0.5062, 0.3262], ["H", "1a", 0.2157, 0.5947, 0.3987], ["H", "1a", 0.2921, 0.9812, 0.599], ["H", "1a", 0.3706, 0.955, 0.6738], ["H", "1a", 0.6694, 0.0098, 0.3251], ["H", "1a", 0.7053, 0.0908, 0.3998], ["H", "1a", 0.8352, 0.4774, 0.5976], ["H", "1a", 0.837, 0.4588, 0.6747]]}}, "notes_on_the_results": {"notes": ["The crystal's relaxation began in space group P1 with 10 atoms in the primitive cell, and ended within 0.03 Å of a smaller cell in that group.", "The strongest bonds, judged by their lengths, form layers and separate H₂ groups, and the shortest contact between those is H–H at 2.54 Å. That joins two of one kind of part, and not parts of different kinds.", "No moments survive from a start with parallel spins."]}, "run_times": {"relaxation_and_ground_state": ["The learned potential PET-MAD, first guess at the structure, which DFT may not use (10 atoms): 23 s on 4 vCPUs (AMD EPYC).", "r²SCAN+rVV10 single point, 4 runs: from 11 s (5 atoms, 160 k-points, spin-polarised) to 47 s (10 atoms, 72 k-points, spin-polarised) on 4 vCPUs (Intel Xeon), summing to 90 s.", "r²SCAN+rVV10 single point, 5 runs (light settings): from 6 s (5 atoms, 480 k-points, spin-polarised) to 15 s (10 atoms, 270 k-points, spin-polarised) on 16 vCPUs (Intel Xeon), summing to 47 s.", "r²SCAN+rVV10 relaxation, 10 runs: from 4 s (10 atoms, 135 k-points, 2 steps) to 2.1 min (10 atoms, 714 k-points, 16 steps) on 16 vCPUs (Intel Xeon), summing to 8.1 min.", "r²SCAN+rVV10 single point with band energies (5 atoms, 784 k-points, bands at 1,690 k-points): 9 s on 16 vCPUs (Intel Xeon).", "Together these used 2.5 vCPU-hours."]}}